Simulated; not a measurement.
{"formula": "Hg2SnBr2", "space_group": "R-3m", "property": "refractive index and optical absorption", "method": {"name": "r²SCAN+rVV10 by independent particles, moved to HSE06's gap, without excitons, local fields, phonons or spin–orbit coupling", "program": "dft", "known_error": "In our tests on 54 crystals with direct gaps over 1.2 eV, it missed the refractive index measured below the gap by 3% on average, while Abbe numbers were about a quarter too high, and absorption near the edge was often only half the measured."}, "notes": ["Local fields would lower the index and the absorption most for light polarised perpendicular to its layers. In our tests on four layered semiconductors, that index less the one within the layers was 0.2 to 0.6 too high, so a large birefringence may be half the real one, and a small one many times too small or of the wrong sign. If p, d or f levels of Hg form a band edge, spin–orbit coupling mixes them, which can shrink the spread between polarisations.", "The onsets share the error of HSE06's gap. In our tests on 150 semiconductors to which it gave 1 to 4 eV, HSE06 missed the measured gap by 0.3 eV on average, and was up to about 1 eV too narrow in ionic ones.", "Coordinates of k are in the reciprocal axes of the conventional cell.", "The remaining notes are on the crystal's structure and ground state.", "The gap in r²SCAN+rVV10 is typically 20 to 30% too narrow, by our tests."], "caution": "Some of these results are doubtful; see the notes after them.", "structure": {"cell": {"a": 4.178, "c": 33.563}, "sites": [["Hg", "6c", 0, 0, 0.1364], ["Sn", "3a", 0, 0, 0], ["Br", "6c", 0, 0, 0.3856]], "relaxed_in": "r²SCAN+rVV10", "starting_structure": "a calculated one from the Alexandria database"}, "values": {"refractive_index_at_long_wavelengths": 2.7, "electronic_permittivity": 7.29, "refractive_index_at_589_nm": 3.28, "refractive_index_at_589_nm_by_polarisation": {"across c": 3.22, "along c": 3.41}, "birefringence_at_long_wavelengths": 0.139, "birefringence_at_589_nm": 0.194, "abbe_number": null, "onset_of_direct_absorption_at_1_per_μm_eV": 1.5, "onset_above_band_gap_eV": 0.15, "onset_of_direct_absorption_at_10_per_μm_eV": 2.28, "direct_absorption_at_589_nm_per_μm": 2.0, "efficiency_of_an_ideal_solar_cell_0.5_μm_thick_by_direct_absorption_percent": 26.7}, "ground_state": {"method": "r²SCAN+rVV10", "program": "dft", "energy_above_hull_meV_per_atom": 135, "magnetic_order": "none"}, "notes_on_the_results": {"notes": ["Every transition is moved up by 0.20 eV, which makes the least direct gap 1.36 eV, as in HSE06. That is also its band gap.", "The transition across r²SCAN+rVV10's least direct gap, at the zone-boundary point k = (0, 0, 1.5), is allowed: its Kane energy 2|p|²/m is 1.65 eV, as a mean over polarisations (0.00 across c and 4.9 along c).", "Some polarisation reaches 1 per μm at 1.37 eV, and at 2.18 eV all of them do, a spread of 0.80 eV. By axis, it is first reached at 2.18 eV across c and 1.37 eV along c.", "Up to 8 eV, the mean ε₂, smoothed by 0.1 eV, has peaks of 9.6 at 3.2 eV, 8.0 at 3.9 eV and 12 at 5.1 eV.", "Light of 589 nm lies above the direct gap, so the index there is the real part of a complex one, which we haven't tested and which can change fast with the wavelength. The mean index rises by 0.2450 from 656 to 486 nm, for an Abbe number of 9.3, which doesn't count, since the crystal absorbs at or near those wavelengths.", "Sunlight (AM1.5G) offers 34.4 mA/cm² above the band gap of 1.36 eV, of which a film 500 nm thick on a mirror, with no reflection at its front, absorbs 27.5. With only the radiative loss of a perfect absorber with that gap, a film's efficiency would be 26.7%.", "Spin–orbit coupling, which is left out, narrows the least direct gap by 0.06 eV, and may move the onsets by as much."]}, "run_times": {"this_property": ["HSE06 single point with band energies (5 atoms, 100 k-points, bands at 2 k-points): 10 s on 16 vCPUs (AMD EPYC).", "r²SCAN+rVV10 single point with independent-particle optics (5 atoms, 98 k-points, 64 bands, k·p interpolation between the k-points): 39 s on 4 vCPUs (Intel Xeon).", "r²SCAN+rVV10 single point with independent-particle optics (5 atoms, 98 k-points, 1 k-point for the optics, 9 empty bands): 15 s on 4 vCPUs (Intel Xeon).", "Together these used 6.3 vCPU-minutes."]}}